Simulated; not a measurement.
{"formula": "AgPS4", "space_group": "P-1", "property": "electric field gradients and quadrupole couplings", "method": {"name": "r²SCAN+rVV10", "program": "dft", "known_error": "In our tests on 74 crystals, 83 quadrupole couplings of various elements lay typically 10% from the measured ones, and within 25% four times in five, though small ones can be far off."}, "notes": ["The gradients are for atoms at rest. Vzz is the tensor's principal value of largest size. A coupling is the size of eQVzz/h, for the isotope's tabulated quadrupole moment Q (Stone, IAEA, INDC(NDS)-0833, 2021). A site's number counts its element's sites in the structure's order.", "The remaining notes are on the crystal's structure and ground state.", "r²SCAN+rVV10 puts Cu's and Ag's filled d levels too high, so such a compound's gap is typically 0.6 to 1.1 eV too narrow, and can close."], "caution": "The crystal's structure or ground state is in some doubt; see the notes after the results.", "structure": {"cell": {"a": 5.799, "b": 6.93, "c": 7.832, "alpha": 80.51, "beta": 91.74, "gamma": 81.06}, "sites": [["Ag", "1a", 0, 0, 0], ["Ag", "1h", 0.5, 0.5, 0.5], ["P", "2i", 0.212, 0.7378, 0.7413], ["S", "2i", 0.098, 0.257, 0.1438], ["S", "2i", 0.1843, 0.768, 0.4775], ["S", "2i", 0.332, 0.9678, 0.8293], ["S", "2i", 0.4333, 0.472, 0.8]], "relaxed_in": "r²SCAN+rVV10", "starting_structure": "a calculated one from the Alexandria database"}, "values": {"sites": {"Ag1": {"Vzz_1e21_V_per_m2": 2.04, "asymmetry": 0.47}, "Ag2": {"Vzz_1e21_V_per_m2": 1.72, "asymmetry": 0.47}, "P": {"Vzz_1e21_V_per_m2": -1.04, "asymmetry": 0.72}, "S1": {"Vzz_1e21_V_per_m2": -17.9, "asymmetry": 0.43, "Vzz_axis": "at 88° to its shortest bond (to P)", "isotope": "33S", "quadrupole_coupling_size_MHz": 30.0, "highest_NQR_line_MHz": 15.4}, "S2": {"Vzz_1e21_V_per_m2": -18.1, "asymmetry": 0.41, "Vzz_axis": "at 89° to its shortest bond (to P)", "isotope": "33S", "quadrupole_coupling_size_MHz": 30.4, "highest_NQR_line_MHz": 15.6}, "S3": {"Vzz_1e21_V_per_m2": -18.7, "asymmetry": 0.42, "Vzz_axis": "at 89° to its shortest bond (to P)", "isotope": "33S", "quadrupole_coupling_size_MHz": 31.4, "highest_NQR_line_MHz": 16.2}, "S4": {"Vzz_1e21_V_per_m2": -18.4, "asymmetry": 0.38, "Vzz_axis": "at 89° to its shortest bond (to P)", "isotope": "33S", "quadrupole_coupling_size_MHz": 30.9, "highest_NQR_line_MHz": 15.8}}}, "ground_state": {"method": "r²SCAN+rVV10", "program": "dft", "energy_above_hull_meV_per_atom": 89, "magnetic_order": "none"}, "notes_on_the_results": {"notes": ["By Löwdin's projections, S2's p orbital along the axis of Vzz holds 1.82 electrons, and the two across it 1.34 each on average; S3's p orbital along the axis of Vzz holds 1.82 electrons, and the two across it 1.34 each on average; S4's p orbital along the axis of Vzz holds 1.81 electrons, and the two across it 1.34 each on average. These counts move charge from anions to cations, so they compare only between sites with like neighbours, and to about 0.03 electron. In our tests such counts followed large changes of a gradient, but not always those of about 10%.", "The remaining notes are on the crystal's structure and ground state.", "The crystal's relaxation moved far from the starting structure."]}, "run_times": {"this_property": ["r²SCAN+rVV10 single point with electric field gradients (12 atoms, 144 k-points): 16 s on 16 vCPUs (AMD EPYC).", "r²SCAN+rVV10 single point (12 atoms, 144 k-points): 15 s on 16 vCPUs (AMD EPYC).", "Together these used 8.3 vCPU-minutes."]}}